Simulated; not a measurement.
{"formula": "Hf3ZnN", "space_group": "Cmcm", "property": "surface energy and work function", "of": {"face": "(0 1 0)", "termination": "Zn, with 2 Hf at 1.40 Å beneath it as cut"}, "method": {"name": "r²SCAN on a slab", "program": "dft", "known_error": "In our r²SCAN tests, work functions were 0.2 eV too low on average and up to 0.7 (37 faces of 16 crystals), and five elements' mean surface energies within 21% of measurement; compounds' are untested."}, "notes": ["The surface stress is rough: in our test on one face of a metal, it went from 0.8 to 1.9 N/m with the mesh and the thickness.", "The cut isn't flat, but goes round some atoms.", "The cut breaks 27.5 Hf–Zn (2.77 to 2.92 Å) and 13.8 Hf–Hf (3.29 Å) bonds per nm², for the two new faces together.", "The slab is bare and stoichiometric. A learned potential (PET-OMat) chose its cut and starting positions, from which r²SCAN relaxed it. A reconstruction may have been missed, and no other thickness was tried.", "The values leave out spin–orbit coupling."], "values": {"surface_energy_J_per_m2": 2.2, "work_function_eV": 4.55, "tensile_surface_stress_averaged_over_directions_N_per_m": 3.2, "outer_atoms_move_out_from_slab_middle_A": {"Zn": 0.26}}, "structure": {"cell": {"a": 3.314, "b": 11.222, "c": 8.762}, "sites": [["Hf", "4c", 0, 0.0483, 0.25], ["Hf", "8f", 0, 0.3713, 0.0468], ["Zn", "4c", 0, 0.7463, 0.25], ["N", "4a", 0, 0, 0]], "relaxed_in": "r²SCAN", "starting_structure": "a calculated one from the Materials Project", "slab": {"atoms": 30, "thickness_A": 16.8, "surface_cell": {"a": 3.31, "b": 8.76, "gamma": 90.0}}}, "ground_state": {"method": "r²SCAN", "program": "dft", "energy_above_hull_meV_per_atom": 0, "magnetic_order": "none"}, "run_times": {"this_property": ["The learned potential PET-OMat, first guess at the structure, which DFT may not use (10 atoms): 10 s on 4 vCPUs (AMD EPYC).", "The learned potential PET-OMat, screening and relaxations of candidate slabs, 3 runs (at most 112 atoms): from 42 s (1 face) to 2.5 min (14 faces) on 16 vCPUs, summing to 4.0 min.", "r²SCAN relaxation in a fixed cell, 3 runs (cell with vacuum): from 38 s (30 atoms, 55 k-points, 5 steps) to 83 s (50 atoms, 25 k-points, 6 steps) on 16 vCPUs (AMD EPYC), summing to 3.1 min.", "r²SCAN single point, 4 runs: from 76 s (10 atoms, 1,360 k-points) to 4.8 min (50 atoms, 56 k-points, cell with vacuum) on 4 vCPUs, summing to 9.2 min.", "r²SCAN single point, 2 runs (cell with vacuum): 51 s (30 atoms, 119 k-points) and 84 s (20 atoms, 170 k-points) on 16 vCPUs (AMD EPYC).", "Together these used 3.1 vCPU-hours.", "These runs were for 3 cuts of its faces together."]}}